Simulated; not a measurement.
{"formula": "AlPS4", "space_group": "P-42c", "property": "point defect", "of": {"defect": "Nd on Al's site"}, "method": {"name": "r²SCAN+rVV10 supercell at one k-point, searched from several starting structures in PBEsol, corrected for its size, and set against HSE06's band edges, with the 4f electrons of Nd held in the core, as many as Nd³⁺ has", "program": "VASP 6.6.1, with our DFT code for the band edges and the permittivity, and pydefect 0.10.1 for the correction", "known_error": "This sort of defect wasn't checked systematically, but donors' levels deeper than 0.1 eV were 0.4 eV from measured ones on average, and anion vacancies' 0.6 eV; any level at which the 4f shell of Nd gains or loses an electron is missing, and so is any charge that needs one; formation energies were 0.5 eV off for Schottky and Frenkel pairs, nearly all in halides, and a like calculation of neutral oxygen vacancies was 0.8 eV off."}, "notes": ["Charges from +2 to −2 were calculated, in a supercell of 48 atoms whose images lie 11.4 Å apart. There, at one mean-value k-point, away from Γ, VASP relaxed 14 defect structures with PBEsol, and then, with r²SCAN+rVV10, the best at each charge that the defect held. A relaxation stops, often at its first step in the second functional, once it is predicted to gain under 4 meV more in the first or 8 meV in the second, and that gain is counted. One that runs out of steps may have up to 50 meV left. The size correction (after Kumagai and Oba) uses a static permittivity of 4.8 to 5.8 by axis.", "An electron that might trap itself beside it wasn't sought. Only the nearest neighbours are listed, so longer bonds may be left out.", "The remaining notes are on the crystal's structure and ground state.", "The gap in r²SCAN+rVV10 is typically 20 to 30% too narrow, by our tests."], "caution": "Some of these results are doubtful; see the notes after them.", "values": {"stable_charges": null, "transition_levels": null, "formation_energy_with_fermi_level_at_valence_band_top_eV": null, "formation_energy_with_fermi_level_in_mid_gap_eV": null}, "structure": {"cell": {"a": 5.678, "c": 8.967}, "sites": [["Al", "2a", 0, 0, 0.25], ["P", "2b", 0.5, 0, 0.25], ["S", "8n", 0.2042, 0.2764, 0.6235]], "relaxed_in": "r²SCAN+rVV10", "starting_structure": "a calculated one from the Materials Project"}, "ground_state": {"method": "r²SCAN+rVV10", "program": "our DFT code", "energy_above_hull_meV_per_atom": 0, "magnetic_order": "none"}, "notes_on_the_results": {"notes": ["The band edges are HSE06's, by our DFT code, 3.7 eV apart. Aligned by the mean electrostatic potential, HSE06's valence-band top lies 0.45 eV below r²SCAN+rVV10's, and its conduction-band bottom 0.34 eV above r²SCAN+rVV10's, whose gap is 2.94 eV with the supercell's settings. Unless it is said below, a deep level stays put while those edges move, so its depth changes by that edge's shift.", "The defect's levels aren't settled, since at a charge of +2 and −2 the whole cell rearranged. Started from the same rearrangement, the perfect supercell gains nothing that matters in PBEsol, so the rearrangement is the defect's own, and reaches too far for this cell.", "The study goes on without counting those runs of the defect, so none of the numbers below is settled. That leaves no calculated state at a charge of −2, though one there may be stable. It may lie far lower, so any formation energy below may be far too high, and any charge beyond those that were calculated is a guess. As the Fermi level rises through the gap, the defect's charge goes from +1 to 0, then −1. (+1/0) lies 0.97 eV above the valence-band top and 2.76 eV below the conduction-band bottom: its hole traps itself on a pair of S that were 4.08 Å apart. That comes from the closed shell's own orbital, counted from the band edge, which avoids the self-interaction that spreads such a carrier. This level moves with that edge, so HSE06's shift is no part of its depth. This study doesn't try the perfect crystal, which may trap a hole as deeply by itself. (0/−1) lies 3.06 eV above the valence-band top and 0.67 eV below the conduction-band bottom.", "At a charge of 0, it has 5 S at 2.69 to 3.02 Å and 2 P at 3.11 to 3.18 Å, where Al had 4 S at 2.26 Å and 2 P at 2.84 Å, and lies 0.9 Å off the site, and one S atom has moved 0.8 Å away from the defect's site. At a charge of −1, with one unpaired electron and 81% of the atoms' spin on one P and two S, it has 6 S at 2.71 to 3.21 Å and 2 P at 3.07 to 3.24 Å, where Al had 4 S at 2.26 Å and 2 P at 2.84 Å, and lies 1.0 Å off the site, and 3 S atoms have moved 0.6 to 0.8 Å off their sites. At a charge of +1 the defect has the trapped hole. It is shared by two S, which close from 4.08 to 3.07 Å and hold 35% of its orbital each.", "Formation energy, not settled: 2.09 eV with the Fermi level in mid-gap (1.12 eV at the valence-band top and 1.42 eV at the conduction-band bottom), under the conditions of growth that favour the defect most, with chemical potentials, counted from the elements at 0 K, of −6.62 eV for Nd and −3.15 eV for Al, in equilibrium with solid NdPS₄ from the Materials Project.", "At a charge of +1 the defect can capture an electron from the conduction-band bottom, which frees 2.76 eV. Its luminescence isn't settled, since its levels aren't, so these numbers are only for information. The atoms then move, by 18.9 amu^½ Å in mass-weighted distance, and give 0.49 eV to phonons, so the emission peaks at 2.27 eV. Of that relaxation, 0.11 eV is the correction for the cell's size, mostly for the ions' polarisation beyond it. The motion and its forces are only those within the cell. By the forces that set off that motion, the phonons' mean energy is 40 meV, and so the Huang–Rhys factor is 12. That makes the band 0.33 eV wide at half its height in the cold, and 0.41 eV at 300 K. The two states' parabolas cross 2.6 eV up, which is the classical barrier to capture without light. Any error in HSE06's gap passes into these energies.", "At a charge of +2 and −2 at least one starting structure didn't settle, or rearranged the whole cell, and is left out. The 4f electrons of Nd are held in the core, so any band edge, level or trapping that they would bring is left out.", "These further numbers aren't settled. States at a charge of +2 and −2 aren't counted, since the whole cell rearranged. If they are counted, then by r²SCAN+rVV10's own states, at +2, +1, 0, −1 and −2, without the trapped one, (+2/0) lies 0.34 eV above the valence-band top, and (0/−2) lies 0.92 eV below the conduction-band bottom."]}, "run_times": {"this_property": ["Our DFT code, r²SCAN single point, 2 runs (12 atoms): 7 s (36 k-points) and 13 s (150 k-points) on 4 vCPUs (AMD EPYC).", "Our DFT code, r²SCAN single point with band energies, 4 runs (12 atoms): from 8 s (64 k-points, bands at 4 k-points) to 15 s (36 k-points, bands at 44 k-points) on 4 vCPUs (AMD EPYC), summing to 43 s.", "Our DFT code, HSE06 single point with band energies (12 atoms, 32 k-points, bands at 2 k-points): 41 s on 16 vCPUs (AMD EPYC).", "Our DFT code, r²SCAN DFPT Γ-point phonons, permittivity and Born charges with their ground state (12 atoms, 36 k-points, further k-points of its own for the field's response): 16 s on 16 vCPUs (AMD EPYC).", "pydefect, finite-size charge corrections, 23 runs: 2 to 7 s each on 4 vCPUs, summing to 75 s.", "Its runs, timed or not, include those on the perfect crystal, and any on an element, but not those behind its hull of competing phases."]}}